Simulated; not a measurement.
{"formula": "Ag3HfF7", "space_group": "Cm", "property": "spin–orbit splittings at the band edges", "method": {"name": "r²SCAN with spin–orbit coupling", "program": "dft", "known_error": "In our tests on 11 semiconductors with no atom heavier than tellurium, r²SCAN's split-off energies were typically 5% under the measured ones (in Carrier and Wei, arXiv:cond-mat/0403409), while its gaps are usually too narrow, and its spin splittings have had only one test against measurement (Sakano et al., arXiv:1205.3005)."}, "notes": ["The bands, and so the gap, were made self-consistent with spin–orbit coupling, with no atom moved.", "Coordinates of k are in the reciprocal axes of the conventional cell.", "The remaining notes are on the crystal's structure and ground state.", "r²SCAN puts Cu's and Ag's filled d levels too high, so such a compound's gap is typically 1 to 2 eV too narrow, and can close."], "values": {"r²SCAN_gap_without_the_coupling_eV": 2.04, "r²SCAN_gap_with_the_coupling_eV": 1.94, "valence_top_at": "near k = (0.94, 0.02, −0.21)", "conduction_bottom_at": "Γ", "valence_spin_splitting_meV": 43, "conduction_spin_splitting_meV": 0, "conduction_spin_splitting_coefficient_α_eV_Å": "under 0.05"}, "structure": {"cell": {"a": 7.723, "b": 7.587, "c": 6.26, "beta": 119.99}, "sites": [["Ag", "2a", 0, 0, 0], ["Ag", "4b", 0.0086, 0.2142, 0.6043], ["Hf", "2a", 0.5547, 0, 0.1056], ["F", "2a", 0.3402, 0, 0.2049], ["F", "2a", 0.6288, 0, 0.8291], ["F", "2a", 0.8664, 0, 0.2779], ["F", "4b", 0.1432, 0.2883, 0.3343], ["F", "4b", 0.364, 0.1878, 0.8619]], "relaxed_in": "r²SCAN", "starting_structure": "a calculated one from the Alexandria database"}, "ground_state": {"method": "r²SCAN", "program": "dft", "energy_above_hull_meV_per_atom": 14, "magnetic_order": "none"}, "notes_on_the_results": {"notes": ["Without the coupling, the valence edge at the zone-boundary point k = (0, 1, 0) has three levels within 251 meV. With it, the second pair of levels there lies 164 meV lower than the first, and the third 296 meV lower. The closest fit to one threefold level has a split-off energy of 128 meV. That doesn't count as a value, since without the coupling another level lies only 172 meV beyond them, and may be among those pairs.", "Without the coupling, the conduction edge isn't a threefold level that lies clear of the other bands, so it gets no split-off energy.", "Spins at the valence edge: the band's two branches lie 43 meV apart, with their spins along [0 1 0]. The edge is a valley away from the k-points at which time reversal makes them meet, so it has no linear coefficient. Of such points the band comes nearest to the edge at the zone-boundary point k = (0, 1, 0), 19 meV lower, near which its branches part by 2αk, with α of 0.11 eV Å roughly along [1 0 3], 0.07 along [0 1 0], and next to nothing at right angles to both.", "Spins at the conduction edge: the band's two branches lie within 1 meV of each other. Near Γ they have no splitting that is linear in k, or one with a coefficient under 0.05 eV Å. The fit gives about 0.007, which is too small to be resolved here."]}, "run_times": {"this_property": ["r²SCAN+SOC single point with band energies (11 atoms, 60 k-points, with a search for the band edges over many further k-points): 29 s on 16 vCPUs (AMD EPYC)."]}}